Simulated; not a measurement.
{"step": "Ge• + HCl → Ge–Cl + H", "site": "a dangling bond on Ge, backed by two Ge and one Si", "place": "0.5 Å into the Si₀.₂₅Ge₀.₇₅ from interface 2, relaxed Si₀.₂₅Ge₀.₇₅(001) under SiO₂", "stack": "SiO₂ on relaxed Si₀.₂₅Ge₀.₇₅(001)", "series": ["a molecule that passivates one dangling bond and frees an H atom (at H109, a dangling bond on Ge, backed by two Ge and one Si) in a stack of SiO₂ on relaxed Si₀.₂₅Ge₀.₇₅(001), by the molecule", "the step X• + HCl → X–Cl + H (X is the site's own atom), at the dangling bonds in a stack of SiO₂ on relaxed Si₀.₂₅Ge₀.₇₅(001)", "X• + HCl → X–Cl + H (X is the site's own atom), at the dangling bond that H109 leaves in a stack of SiO₂ on relaxed Si₀.₇₅Ge₀.₂₅(001), and in stacks of the same bonding, by the channel's share of Ge"], "model": "The clean cell has 212 atoms and is 11.2 × 11.2 Å in the plane. It repeats 18 Å of Si₀.₂₅Ge₀.₇₅ and 12 Å of amorphous SiO₂, with no vacuum. In the plane the Si₀.₂₅Ge₀.₇₅ has r²SCAN's lattice constant (a = 5.611 Å). The alloy is ordered, but its atoms that bond to the film's anions are all Si, and those that bear H are Ge. Its band edges are those of a 16-atom cell of another order, which in r²SCAN lay within 0.06 eV (about 10% of the gap) of the mean of six random 64-atom ones. The film is one small, fully bonded network of about 2.2 g/cm³, which stands in for the glass. The channel's atoms with one, two and three bonds to O number 5, 2 and 1 at interface 1, and 4, 3 and 2 at interface 2. The cell has the bonds of a model of SiO₂ on relaxed Si₀.₅Ge₀.₅(001). That is one of 48 networks that were annealed by switching bonds under a model of springs, with four H atoms on chosen sorts of site. The learned potential PET-MAD relaxed the lowest, and r²SCAN chose among eight for a low energy, a clean gap, a small field in the channel and a usual density. The cell was aged until 47 anneals and pushes with PET-MAD proposed nothing that r²SCAN put 0.01 eV lower. r²SCAN then relaxed its atoms and its period. A real interface has many local structures, and this is only one. The alloy's order has two planes of pure Ge and two of half Ge in turn, which a trend with depth will follow.", "method": "Plane-wave PAW DFT in our DFT code, with waves that fade out about a cutoff of 510 eV and end at 561, the one k-point (¼, ¼, ¼) and 0.01 eV of Gaussian smearing. A model of springs sketched routes for this step, with its possible partners and the sides from which they meet. A learned potential followed those, and proposed 4 routes. The meta-GGA r²SCAN took a single point at each one's top, and relaxed the ends of the lowest 3, with all atoms free in a fixed lattice. It ran a climbing-image nudged elastic band of five inner images on 2 of them, and the one with about the lowest top is given, with a preference for the named bonds and for low ends. The screened hybrid HSE06 then relaxed that route's ends and band again. The values in the double range-separated hybrid HISS and the long-range corrected hybrid LC-ωPBE are single points on HSE06's structures. The values in r²SCAN+rVV10 and the GGA RPBE are single points on r²SCAN's structures. The periodic images of each stage's fitted dipole are removed by this study's own model of layered dielectrics. Every functional's start, top and end were solved with a search for lower electronic states. This is one step at one site of one model, and another mechanism can be lower. The energies have no vibrations, tunnelling or temperature.", "known_errors": "Against 10 measured activation energies of H₂'s reaction with dangling bonds and of the H's loss, with zero-point terms, HSE06 was 0.35 eV off on average (16% of their size). That missed our marks, but beat predicting no change between like cases. The others' mean misses were: HISS 0.36 eV (17%), r²SCAN 0.39 eV (18%). At the Si and Ge of a channel, its barriers counted from H₂ in the gas were on average 0.33 eV too low (21%), and its energies to free an H atom 0.48 eV too high (18%). Some of the measured barriers count from H₂ dissolved in the oxide, which could move that first error by 0.1 eV (6%) either way. Those are all in Si, SiGe, SiC or SiO₂, and no other material's, passivant's or step's energy was checked. In 162 cases drawn at random, a wider search from another seed found a top over 0.1 eV lower in r²SCAN for 11, by up to 1.05 eV (65% of its barrier). In 124 cases, VASP's r²SCAN barrier on the same structures differed by 0.01 eV on average (0.9%). A site alone was relaxed once from the clean stack's structure, with no search for lower forms. ", "notes": ["In HSE06 and r²SCAN the H that is given off ends bonded to Si15, and not as a free atom.", "In HSE06 the program warned that an end may lie above its minimum, which would make the barrier from it too low.", "In HSE06 the path passes a well of at least 0.73 eV, so it is more than one step, and only one of its tops was climbed.", "In HSE06 the path dips at least 0.73 eV under its start on that side of the top, so the barrier from that dip is higher.", "In r²SCAN the path from the start has to climb at least 0.61 eV out of a well past the top, which is more than its barrier. So no rate is given that way.", "In r²SCAN the path passes a well of at least 0.61 eV, so it is more than one step, and only one of its tops was climbed.", "In r²SCAN another route's start, with the reactants placed otherwise, lies 0.06 eV under this one's, so the barrier from there is that much higher."], "conventions": "The reaction energy is the end's less the start's. Each is this route's own local minimum, with the reactants or the products side by side, and their lowest form can lie well under it. Atoms keep their numbers in the clean stack, but for added ones and the site's own H, which follow those, and z runs across the layers. Each near atom is given in one periodic image, so a bond may cross the cell's edge. An IAO charge is an atom's charge in our DFT code's intrinsic atomic orbitals.", "bonds_in_HSE06": {"broken": ["Si15–Ge20", "Cl213–H214"], "formed": ["Ge3–Cl213", "Si15–H214"]}, "barrier_eV": {"HSE06": 0.24, "HISS": 0.44, "LC-ωPBE": 0.7, "r²SCAN": 0.15, "r²SCAN+rVV10": 0.15, "RPBE": 0.1}, "reverse_barrier_eV": {"HSE06": 1.1, "HISS": 1.32, "LC-ωPBE": 1.61, "r²SCAN": 0.99, "r²SCAN+rVV10": 0.98, "RPBE": 0.98}, "reaction_energy_eV": {"HSE06": -0.86, "HISS": -0.88, "LC-ωPBE": -0.91, "r²SCAN": -0.84, "r²SCAN+rVV10": -0.83, "RPBE": -0.89}, "eV over the neutral dangling bond alone and HCl in the gas": {"start": {"HSE06": 0.87, "HISS": 0.77, "LC-ωPBE": 0.76, "r²SCAN": 0.59, "r²SCAN+rVV10": 0.3, "RPBE": 1.46}, "top": {"HSE06": 1.11, "HISS": 1.21, "LC-ωPBE": 1.46, "r²SCAN": 0.74, "r²SCAN+rVV10": 0.45, "RPBE": 1.55}, "end": {"HSE06": 0.01, "HISS": -0.11, "LC-ωPBE": -0.15, "r²SCAN": -0.25, "r²SCAN+rVV10": -0.53, "RPBE": 0.57}}, "eV over the neutral passivated site alone and a free H atom": {"start": {"HSE06": -0.41, "HISS": -0.39, "LC-ωPBE": -0.4, "r²SCAN": -0.56, "r²SCAN+rVV10": -0.63, "RPBE": -0.31}, "top": {"HSE06": -0.17, "HISS": 0.04, "LC-ωPBE": 0.31, "r²SCAN": -0.41, "r²SCAN+rVV10": -0.48, "RPBE": -0.21}, "end": {"HSE06": -1.27, "HISS": -1.28, "LC-ωPBE": -1.3, "r²SCAN": -1.41, "r²SCAN+rVV10": -1.46, "RPBE": -1.19}}, "reaction_energy_between_the_separated_parts_eV": {"HSE06": 1.28, "HISS": 1.17, "LC-ωPBE": 1.16, "r²SCAN": 1.15, "r²SCAN+rVV10": 0.93, "RPBE": 1.76}, "agreement_of_the_functionals": {"spread_of_the_barrier": "0.60 eV, where HSE06's barrier is 0.24 eV", "all_give_the_reaction_energy_one_sign": true}, "paths": {"HSE06": {"distance_along_it_angstrom": [0.0, 1.18, 2.0, 3.79, 4.9, 5.96, 6.94], "uncorrected_energy_eV": [0.0, -0.18, -0.73, 0.24, -0.17, -0.24, -0.86], "lengths_angstrom": {"Ge3–Cl213": [2.97, 2.48, 2.18, 2.21, 2.18, 2.18, 2.18], "Si15–Ge20": [2.5, 2.5, 2.49, 2.48, 2.44, 2.54, 3.09], "Si15–H214": [3.64, 3.83, 3.97, 3.05, 2.83, 1.89, 1.5], "Cl213–H214": [1.31, 2.25, 2.8, 2.76, 2.78, 2.9, 2.78]}}, "r²SCAN": {"distance_along_it_angstrom": [0.0, 0.56, 1.77, 2.94, 4.26, 5.3, 6.36], "uncorrected_energy_eV": [0.0, 0.15, -0.75, -0.43, -0.15, -0.2, -0.84], "lengths_angstrom": {"Ge3–Cl213": [3.0, 2.83, 2.22, 2.23, 2.2, 2.19, 2.19], "Si15–Ge20": [2.5, 2.5, 2.5, 2.51, 2.45, 2.52, 3.09], "Si15–H214": [3.63, 3.69, 4.04, 3.38, 2.8, 1.97, 1.5], "Cl213–H214": [1.34, 1.67, 2.73, 2.72, 2.81, 2.86, 2.8]}}}, "hydrogen's_vibrations_in_r²SCAN": {"moving_atoms_with_all_others_held": ["H214"], "harmonic_modes_per_cm": {"start": [425, 499, 2133], "top": ["892i", 552, 1360], "end": [604, 789, 2039]}, "zero_point_energy_to_add_eV": {"barrier": {"H": -0.071, "D": -0.05}, "reverse_barrier": {"H": -0.094, "D": -0.067}, "reaction_energy": {"H": 0.023, "D": 0.016}}}, "rates": {"about": "Estimates as (kT/h) exp(−barrier/kT), with any zero-point term above, and with no entropy or tunnelling. They are for atoms that already lie as at that end, so the supply of a reactant isn't in them. A barrier under 0.15 eV has none, nor has a path with no top between its ends, or an end that is held or that lies over a dip. The isotope ratio is from the harmonic partition functions of the modes above. An error of 0.1 eV is a factor of 18 at 125 °C, and of 6 at 400 °C.", "reverse at 125 °C": {"log10_per_second": {"HSE06": 0.2, "HISS": -2.6, "LC-ωPBE": -6.3, "r²SCAN": 1.6, "r²SCAN+rVV10": 1.7, "RPBE": 1.7}, "spread_in_decades": 8.0, "rate_over_that_with_D_for_every_moving_H": 2.4}, "reverse at 400 °C": {"log10_per_second": {"HSE06": 5.6, "HISS": 4.0, "LC-ωPBE": 1.8, "r²SCAN": 6.4, "r²SCAN+rVV10": 6.5, "RPBE": 6.5}, "spread_in_decades": 4.7, "rate_over_that_with_D_for_every_moving_H": 1.8}}, "electrons_in_HSE06": {"gap of Si₀.₂₅Ge₀.₇₅, eV": 0.83, "start": {"iao_charges": {"Cl213": -0.14, "H214": 0.19, "Ge3": -0.1}, "hirshfeld_spins": {"Ge3": 0.49, "Cl213": 0.1}, "localised orbitals over the valence edge of Si₀.₂₅Ge₀.₇₅": [{"eV": -0.57, "spin": "up", "filling": 1.0, "largest_shares": {"Ge3": 0.2, "H214": 0.07, "Ge11": 0.04, "Cl213": 0.04}}, {"eV": 0.81, "spin": "down", "filling": 0.0, "largest_shares": {"Ge3": 0.29, "H214": 0.1, "Ge11": 0.06, "Cl213": 0.06}}]}, "top": {"iao_charges": {"Cl213": -0.31, "H214": -0.06, "Ge3": 0.19}, "hirshfeld_spins": {"H214": 0.17, "Ge31": 0.12, "Ge11": 0.1, "Ge3": 0.05}, "localised orbitals over the valence edge of Si₀.₂₅Ge₀.₇₅": [{"eV": 0.02, "spin": "down", "filling": 0.0, "largest_shares": {"H214": 0.16, "Ge31": 0.1, "Ge11": 0.09, "Ge3": 0.04}}]}, "end": {"iao_charges": {"Cl213": -0.29, "H214": -0.12, "Ge3": 0.19}, "hirshfeld_spins": {"Ge20": 0.4, "Si15": 0.1, "Ge31": 0.07}, "localised orbitals over the valence edge of Si₀.₂₅Ge₀.₇₅": [{"eV": 0.6, "spin": "down", "filling": 0.0, "largest_shares": {"Ge20": 0.3, "H214": 0.08, "Ge31": 0.07, "Si15": 0.06}}]}}, "ends_in_HSE06": {"start": [{"atom": "Cl213", "bonds_angstrom": {"H214": 1.305}}, {"atom": "H214", "bonds_angstrom": {"Cl213": 1.305}}, {"atom": "Ge3", "bonds_angstrom": {"Si108": 2.347, "Ge11": 2.42, "Ge12": 2.438}, "bond_angles_degrees": [103.8, 114.8, 116.0]}], "end": [{"atom": "Cl213", "bonds_angstrom": {"Ge3": 2.181}}, {"atom": "H214", "bonds_angstrom": {"Si15": 1.497}}, {"atom": "Ge3", "bonds_angstrom": {"Cl213": 2.181, "Si108": 2.33, "Ge12": 2.447, "Ge11": 2.493}, "bond_angles_degrees": [100.1, 100.3, 107.2, 109.1, 120.3, 121.1]}]}, "near_atoms_in_HSE06_angstrom": {"start": {"H214": [0.17, 0.19, -2.32], "Ge3": [-1.4, -0.86, -1.13], "Ge20": [1.42, -0.99, 1.46], "Ge12": [0.01, -2.45, 0.08], "Cl213": [0.83, -0.64, -3.08], "Ge11": [-2.91, 0.42, 0.26], "Si28": [0.03, 0.36, 2.92], "Si15": [3.04, 0.12, -0.09], "O110": [0.7, 2.78, -1.39], "O111": [2.62, 1.11, -1.32], "Si10": [-0.12, 3.3, -0.02], "Si4": [2.18, 2.5, -2.04], "Si2": [1.89, -3.4, -1.14], "Si108": [-2.8, -1.78, -2.77], "Si7": [3.8, -1.89, -1.08], "O200": [-2.25, 1.37, -3.68], "Ge23": [4.18, 1.56, 1.52], "O163": [-3.63, -2.69, -1.73], "O191": [2.12, 2.3, -3.68], "O168": [1.62, -3.81, -2.71], "O172": [-3.8, -0.69, -3.47], "O177": [0.0, 1.63, -5.03], "O211": [-2.34, -2.77, -3.97], "O194": [2.24, -2.2, -4.69], "Si118": [1.62, 1.74, -5.14], "O210": [2.35, 0.33, -5.53], "Si125": [2.35, -1.24, -5.98]}, "top, those over 0.1 Å from the start": {"H214": [0.0, 0.0, 0.0], "Ge3": [-1.11, -0.96, -1.26], "Ge20": [1.28, -0.89, 1.28], "Ge12": [0.03, -2.64, 0.08], "Cl213": [0.48, -0.41, -2.69], "Ge11": [-2.76, 0.42, 0.16], "O111": [2.77, 1.13, -1.41], "Si2": [1.95, -3.49, -1.12], "O163": [-3.54, -2.65, -1.67], "O194": [2.16, -2.19, -4.6]}, "end, those over 0.1 Å from the start": {"H214": [1.58, 0.43, 0.01], "Ge3": [-1.24, -1.01, -1.29], "Ge20": [1.37, -1.21, 1.71], "Ge12": [0.04, -2.53, 0.14], "Cl213": [0.37, -0.1, -2.43], "Ge11": [-2.72, 0.4, 0.15], "Si15": [3.02, 0.34, -0.38], "O110": [0.97, 2.78, -1.32], "O111": [3.15, 1.26, -1.74], "Si10": [0.03, 3.3, -0.06], "Si4": [2.36, 2.61, -2.19], "O191": [2.11, 2.48, -3.81], "O194": [2.08, -2.12, -4.55], "Si125": [2.25, -1.23, -5.89]}}, "other_routes_in_r²SCAN": ["Its top lies 0.00 eV over the given one's, and in it Ge3–Ge11 also breaks."], "run_times": ["r²SCAN relaxation in our DFT code (212 atoms): 55 s on 16 vCPUs (AMD EPYC).", "r²SCAN single point with a search for lower states in our DFT code, 6 runs (211 to 213 atoms): 140 to 663 s each on 16 vCPUs (AMD EPYC, Intel Xeon).", "sketches of the reaction's routes from a model of springs: 5 s on 2 vCPUs (AMD EPYC).", "searches for saddles and their ends with a learned potential, and not DFT (213 atoms): 36 s on one shared H100.", "r²SCAN single point in our DFT code, 4 runs (213 atoms): 126 to 219 s each on 16 vCPUs (AMD EPYC 9755, Intel Xeon 6975P-C).", "r²SCAN relaxation of a reaction's end in our DFT code, 8 runs (211 to 213 atoms): 97 to 307 s each on 16 vCPUs (AMD EPYC, Intel Xeon).", "r²SCAN elastic band in our DFT code, 2 runs (213 atoms): 1,374 to 1,598 s each on 32 vCPUs (AMD EPYC).", "HSE06 relaxation in our DFT code (212 atoms): 328 s on 16 vCPUs (AMD EPYC).", "HSE06 single point with a search for lower states in our DFT code, 2 runs (211 to 212 atoms): 38 to 40 s each on one H200.", "HSE06 relaxation of a reaction's end in our DFT code, 2 runs (213 atoms): 381 to 430 s each on 32 vCPUs (AMD EPYC).", "HSE06 elastic band in our DFT code (213 atoms): 9,236 s on 32 vCPUs (AMD EPYC).", "HSE06 single point with a search for lower states in our DFT code, 2 runs (213 atoms): 43 to 44 s each on one H100.", "HSE06 single point with a search for lower states in our DFT code, 2 runs (212 to 213 atoms): 693 to 1,770 s each on 32 vCPUs (AMD EPYC, Intel Xeon).", "HSE06 relaxation of a reaction's end in our DFT code (211 atoms): 26 s on one H200.", "HSE06 relaxation of a reaction's end in our DFT code (212 atoms): 781 s on 16 vCPUs (AMD EPYC 9755).", "HISS single point with a search for lower states in our DFT code, 4 runs (212 to 213 atoms): 643 to 2,884 s each on 32 vCPUs (AMD EPYC, Intel Xeon).", "HISS single point with a search for lower states in our DFT code (212 atoms): 64 s on one H100.", "HISS single point with a search for lower states in our DFT code (211 atoms): 66 s on one H200.", "RPBE single point with a search for lower states in our DFT code, 6 runs (211 to 213 atoms): 89 to 257 s each on 16 vCPUs (AMD EPYC, Intel Xeon).", "r²SCAN+rVV10 single point with a search for lower states in our DFT code, 6 runs (211 to 213 atoms): 110 to 521 s each on 16 vCPUs (AMD EPYC, Intel Xeon).", "LC-ωPBE single point with a search for lower states in our DFT code (213 atoms): 83 s on one H100.", "LC-ωPBE single point with a search for lower states in our DFT code, 2 runs (211 to 212 atoms): 75 to 82 s each on one H200.", "LC-ωPBE single point with a search for lower states in our DFT code, 3 runs (212 to 213 atoms): 1,612 to 3,096 s each on 32 vCPUs (AMD EPYC, Intel Xeon).", "r²SCAN displacements of hydrogen in our DFT code, 3 runs (213 atoms): 459 to 808 s each on 16 vCPUs (AMD EPYC, Intel Xeon)."]}